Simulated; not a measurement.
{"formula": "Ba3Sn8Bi", "space_group": "P3m1", "property": "Bader charges", "method": {"name": "r²SCAN, with Bader's analysis of the density", "program": "our DFT code", "known_error": "In our tests on over 100 crystals, our DFT code's and VASP's mean charges of an element differed by 0.01 e in the median, and by about 0.3 e at most, in perchlorates, where our DFT code's match a calculation with all the electrons."}, "notes": ["Sites are numbered by element in the order of the structure's list, and are given only where an element's atoms differ by 0.05 e or more.", "A Bader charge is not an oxidation state: in a salt it's usually smaller, and in an alloy it also counts how the atoms share the space.", "Our own script averages the atoms' charges, and gives any maximum of the density on a bond between two like atoms of a non-metal or metalloid to those atoms.", "Electrons between the atoms, as in an electride, count as an atom's unless the density has a maximum there.", "The values leave out spin–orbit coupling.", "The remaining notes are on the crystal's structure and ground state.", "r²SCAN puts grey tin, the reference for Sn, about 0.1 eV per atom too far below white tin, the metal (against the real difference in Mehl et al., arXiv:2010.07168). So a metal's formation energy can be about 0.1 eV too high for each Sn atom, as our fit to measured intermetallics also finds, with a wide scatter. That changes its energy above the hull only where elemental Sn is a competing phase."], "values": {"mean_charges_e": {"Ba": 1.21, "Sn": -0.39, "Bi": -0.49}, "charges_of_unlike_sites_e": {"Ba1": 1.26, "Ba2": 1.17, "Ba3": 1.19, "Sn1": -0.45, "Sn2": 0.02, "Sn3": -0.44, "Sn4": -0.46}, "mean_basin_volumes_Å3": {"Ba": 29.6, "Sn": 33.2, "Bi": 40.5}}, "structure": {"cell": {"a": 6.517, "c": 10.728}, "sites": [["Ba", "1a", 0, 0, 0], ["Ba", "1a", 0, 0, 0.3752], ["Ba", "1b", "1/3", "2/3", 0.5274], ["Sn", "1c", "2/3", "1/3", 0.4634], ["Sn", "1c", "2/3", "1/3", 0.8958], ["Sn", "3d", 0.4929, 0.5071, 0.2059], ["Sn", "3d", 0.8468, 0.1532, 0.6874], ["Bi", "1b", "1/3", "2/3", 0.9648]], "relaxed_in": "r²SCAN", "starting_structure": "a calculated one from the Alexandria database"}, "ground_state": {"method": "r²SCAN", "program": "our DFT code", "energy_above_hull_meV_per_atom": 141, "magnetic_order": "none"}, "run_times": {"this_property": ["Our DFT code, r²SCAN single point with Bader charges (12 atoms, 288 k-points): 92 s on 4 vCPUs (Intel Xeon)."]}}